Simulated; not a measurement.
{"formula": "Sr2Mg3Pd4", "space_group": "Cmce", "property": "Bader charges", "method": {"name": "r²SCAN, with Bader's analysis of the density", "program": "our DFT code", "known_error": "In our tests on over 100 crystals, our DFT code's and VASP's mean charges of an element differed by 0.01 e in the median, and by about 0.3 e at most, in perchlorates, where our DFT code's match a calculation with all the electrons."}, "notes": ["Sites are numbered by element in the order of the structure's list, and are given only where an element's atoms differ by 0.05 e or more.", "A Bader charge is not an oxidation state: in a salt it's usually smaller, and in an alloy it also counts how the atoms share the space.", "Our own script averages the atoms' charges, and gives any maximum of the density on a bond between two like atoms of a non-metal or metalloid to those atoms.", "Electrons between the atoms, as in an electride, count as an atom's unless the density has a maximum there."], "structure": {"cell": {"a": 6.029, "b": 16.591, "c": 7.585}, "sites": [["Sr", "8f", 0, 0.1044, 0.4145], ["Mg", "4a", 0, 0, 0], ["Mg", "8e", 0.25, 0.2712, 0.25], ["Pd", "8e", 0.25, 0.4323, 0.25], ["Pd", "8f", 0, 0.1707, 0.016]], "relaxed_in": "r²SCAN", "starting_structure": "a calculated one from the Alexandria database"}, "values": {"mean_charges_e": {"Sr": 1.29, "Mg": 1.43, "Pd": -1.72}, "charges_of_unlike_sites_e": {"Pd1": -1.42, "Pd2": -2.02}, "mean_basin_volumes_Å3": {"Sr": 19.1, "Mg": 7.5, "Pd": 32.3}}, "ground_state": {"method": "r²SCAN", "program": "our DFT code", "energy_above_hull_meV_per_atom": 63, "magnetic_order": "none"}, "run_times": {"this_property": ["Our DFT code, r²SCAN single point with Bader charges (18 atoms, 240 k-points): 10 s on 16 vCPUs (AMD EPYC)."]}}